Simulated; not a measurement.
{"formula": "SmMo6S8", "space_group": "R-3", "property": "plasma frequency and Fermi velocity", "method": {"name": "r²SCAN", "program": "Our DFT code and BoltzTraP2 26.3.1", "known_error": "In our tests on 28 metals, its plasma frequencies missed the measured ones by 13% in the median and were mostly too high, most of all in the magnets Fe and FeSn, at 1.7 and 2.6 times the measured."}, "notes": ["BoltzTraP2 interpolated the bands from 120 irreducible k-points. The sums over the Fermi surface are at 300 K, without spin–orbit coupling. The plasma frequency is Drude's, unscreened. All electrons are taken to have one mean free path λ, which isn't calculated. Correlations that make electrons heavier are left out.", "The remaining notes are on the crystal's structure and ground state.", "Sm is calculated as trivalent, with its 4f electrons held in the core, so their moment and levels are left out. Its PAW file is pslibrary's, regenerated with an added f projector that was set by agreement with VASP."], "values": {"plasma_frequency_eV": 1.45, "rms_fermi_velocity_1e5_m_per_s": 1.97, "resistivity_times_mean_free_path_1e-16_ohm_m2": 47.3, "lowest_plasma_frequency_eV": 1.07, "highest_plasma_frequency_eV": 2.01, "resistivity_times_mean_free_path_along_best_axis_1e-16_ohm_m2": 24.1, "resistivity_times_mean_free_path_along_worst_axis_1e-16_ohm_m2": 91.8}, "structure": {"cell": {"a": 9.147, "c": 11.426}, "sites": [["Sm", "3a", 0, 0, 0], ["Mo", "18f", 0.0168, 0.1749, 0.4033], ["S", "6c", 0, 0, 0.2412], ["S", "18f", 0.0001, 0.6232, 0.7492]], "relaxed_in": "r²SCAN", "starting_structure": "a calculated one from the Materials Project"}, "ground_state": {"method": "r²SCAN", "program": "our DFT code", "energy_above_hull_meV_per_atom": 0, "magnetic_order_without_4f_moments": "none"}, "notes_on_the_results": {"notes": ["The plasma frequency is 1.07 eV in the ab plane and 2.01 along c, with a root mean square of 1.45. On their own k-mesh, these sums have 0.38 states per eV and atom at the Fermi level.", "The resistivity times λ is 91.8 × 10⁻¹⁶ Ω m² in the ab plane and 24.1 along c, with a harmonic mean of 47.3.", "The remaining notes are on the crystal's structure and ground state.", "The ground state's Fermi level lies about 0.2 eV below a gap of about 1.0 eV, with 1 hole between them for every 15 atoms."]}, "run_times": {"this_property": ["Our DFT code, r²SCAN single point with band energies, 3 runs (15 atoms, 196 k-points): from 12 s (bands at 46 k-points) to 24 s (bands at 320 k-points) on 16 vCPUs (AMD EPYC), summing to 53 s.", "BoltzTraP2, band interpolation and Boltzmann transport, 2 runs (15 atoms, 4 bands): 3 s (46 irreducible k-points) and 3 s (120 irreducible k-points) on 4 vCPUs (AMD EPYC).", "Together these used 15 vCPU-minutes."]}}